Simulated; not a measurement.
{"material": "amorphous Hf₆₆Ba₁₈Al₁₆ oxide", "nominal_atomic_percent": {"Al": 5.84, "Ba": 6.57, "Hf": 24.09, "O": 63.5}, "how_its_cells_were_made": "The learned potential PET-MAD-S 1.6 cooled 6 melts of about 101 atoms (starting temperature 4300 to 4500 K) at 95 to 99 K/ps, with its pressure corrected to DFT's, to 45% of their starting temperature, and then to 300 K in a few ps. VASP, in r²SCAN+rVV10 without spin, then relaxed each glass's atoms and volume at 0 K. Springs kept the hot anions from pairing. So fast a quench leaves more disorder than a real glass has, and the composition may really crystallise or unmix.", "cells": 6, "density": {"method": "The volume that VASP's r²SCAN+rVV10 gave after the learned potential's quench.", "known_error": "It was 4% from the measured density (root mean square) in 45 oxide glasses and dense films.", "g_per_cm3": 7.7}, "thermal_conductivity": {"method": "Calculated by the harmonic theory of Allen and Feldman, in r²SCAN+rVV10 without spin, by our plane-wave PAW DFT code. That relaxed each cell's atoms again at its volume, to 0.003 eV/Å, and found its force constants by perturbation theory, at 500 eV and Γ. They were interpolated to 4×4×4 wavevectors, with the long-ranged forces of the Born charges. A mode's diffusivity sums its couplings to the others by the heat flux, and we gave that sum's delta function a Gaussian's standard deviation of 1.1 meV, which is four spacings of the lower half of the modes. The modes have Bose–Einstein statistics, and the structure is frozen at every temperature. Anharmonicity, the long free paths of sound waves, any electrons' heat and a film's interfaces are left out.", "known_error": "It usually reads low, and it failed its check on films. For about 55 bulk oxide glasses at room temperature, it gave a median 0.8 of the measured value, and 0.65 to 1.1 for eight in ten. About a quarter of those were measured as diffusivities, which we multiplied by our own heat capacities. For 19 oxide and nitride films the median was 0.8 too, but that range was 0.5 to 1.6, and it predicted the changes between one laboratory's films no better than assuming none. In–Zn and In–Ga–Zn oxides read 0.45 to 0.75, and no oxide of Hf or Zr could be checked. Other temperatures are nearly unchecked, and the cold values can be much lower still, as Si₃N₄'s was at 100 K.", "numerical_tests": "In tests on three to fourteen oxide cells each, other k-points, a higher cutoff or HSE06 moved the value at 300 K by under 2%. Twice the atoms moved Al₂O₃'s by 2%, and SiO₂'s by −1 ± 8%. VASP's force constants, with our own sum, agreed within 3% in two cells.", "at_300_k_w_per_m_k": 0.676, "its_standard_error_over_the_cells": 0.007, "by_cell_at_300_k_w_per_m_k": {"1": 0.676, "2": 0.698, "3": 0.674, "4": 0.684, "5": 0.644, "6": 0.678}, "thermal_diffusivity_at_300_k_mm2_per_s": 0.295, "by_temperature_w_per_m_k": {"100 K": 0.343, "150 K": 0.465, "200 K": 0.558, "250 K": 0.626, "300 K": 0.676, "400 K": 0.738, "500 K": 0.773, "600 K": 0.794}}, "minimum_thermal_conductivity": {"method": "Cahill and Pohl's formula, for comparison, with the speeds of sound from Voigt's averages of VASP's r²SCAN+rVV10 elastic constants. For those a learned potential proposed how the ions follow a strain.", "known_error": "For about 75 oxides and nitrides, the value at 300 K was a median 1.0 times the measured one, and 0.7 to 1.6 for eight in ten. Such cells' Young's moduli average about a fifth under the measured ones, so the speeds are probably a tenth low.", "longitudinal_and_transverse_speeds_km_per_s": [4.46, 2.37], "at_300_k_w_per_m_k": 0.82, "at_high_temperature_w_per_m_k": 0.89}, "thermodynamics": {"method": "Our harmonic sums over the same r²SCAN+rVV10 modes of our DFT code, at constant volume.", "known_error": "They weren't checked against measurements. They leave out anharmonicity, expansion, the glass transition and the configurational entropy.", "heat_capacity_j_per_g_k": {"100 K": 0.132, "150 K": 0.19, "200 K": 0.237, "250 K": 0.272, "300 K": 0.297, "400 K": 0.331, "500 K": 0.35, "600 K": 0.361}, "vibrational_entropy_at_300_k_j_per_k_and_mole_of_atoms": 21.2, "zero_point_energy_mev_per_atom": 67.0}, "vibrations": {"method": "Our sums over the same harmonic r²SCAN+rVV10 modes and Allen–Feldman diffusivities of our DFT code, with the cells pooled. A participation ratio is 1 where all atoms share a mode's energy equally.", "known_error": "They weren't checked against measurements. In four cells of various glasses, VASP's wavenumbers agreed within about 5 cm⁻¹ (root mean square). So small a cell describes the lowest band poorly, and overstates a localised mode's participation ratio.", "columns": ["per cent of the modes", "their mean diffusivity in mm²/s", "per cent of the conductivity at 300 K", "their mean participation ratio at Γ", "per cent of the infrared intensity at Γ, by the Born charges of every cell"], "by_wavenumber_per_cm": {"0 to 50": [2.7, 0.617, 7.3, 0.11, 0.3], "50 to 100": [9.8, 0.401, 17.4, 0.2, 1.0], "100 to 150": [10.5, 0.326, 14.8, 0.25, 1.9], "150 to 200": [8.5, 0.254, 9.1, 0.31, 2.8], "200 to 250": [7.5, 0.225, 6.8, 0.34, 5.5], "250 to 300": [6.7, 0.25, 6.4, 0.32, 9.9], "300 to 350": [6.7, 0.278, 6.8, 0.33, 11.4], "350 to 400": [6.6, 0.281, 6.4, 0.32, 10.9], "400 to 450": [6.5, 0.282, 5.8, 0.31, 9.8], "450 to 500": [6.5, 0.268, 5.1, 0.29, 10.7], "500 to 550": [6.1, 0.255, 4.2, 0.29, 8.7], "550 to 600": [5.2, 0.25, 3.2, 0.25, 8.5], "600 to 650": [3.9, 0.263, 2.2, 0.25, 5.7], "650 to 700": [3.6, 0.26, 1.9, 0.24, 3.9], "700 to 750": [3.5, 0.228, 1.4, 0.2, 3.2], "750 to 800": [3.0, 0.157, 0.7, 0.15, 2.2], "800 to 850": [1.6, 0.093, 0.2, 0.09, 1.3], "850 to 900": [0.9, 0.081, 0.1, 0.05, 1.6], "900 to 950": [0.5, 0.048, 0.0, 0.04, 0.8]}}, "dielectric_response": {"method": "Perturbation theory in r²SCAN+rVV10 by our DFT code, on a shifted 2×2×2 mesh, with the ions' part from the harmonic modes at Γ. One soft mode can dominate that part in a cell, so these are medians over every cell.", "known_error": "These weren't themselves checked against measurements. In 356 oxide cells both constants were a median 2% above those of a method in VASP, whose static constant erred by about 25% against measured oxides. That one was 1.6 to 1.8 times too high for five of nine films with much La or Zr, and only 0.4 to 0.6 of the four highest measured constants, those of Nb₂O₅, SrTa₂O₆, LaLuO₃ and a bismuth borate.", "electronic_dielectric_constant": 3.84, "static_dielectric_constant": 17.0, "mean_born_charges_e": {"Al": 2.85, "Ba": 2.81, "Hf": 4.68, "O": -2.33}}, "run_times": ["r²SCAN+rVV10 relaxation, perturbation theory with a field and Allen–Feldman sums in our DFT code, 6 runs (99 to 104 atoms): 830 to 908 s each on 16 vCPUs (AMD EPYC)."]}